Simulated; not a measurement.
{"formula": "V4GaSn", "space_group": "P4/mmm", "property": "Mössbauer parameters", "of": {"nucleus": "119Sn"}, "method": {"name": "r²SCAN", "program": "dft", "known_error": "In our tests its isomer shifts missed 27 measured ones by 0.12 mm/s on average, and its splittings were typically a quarter off, and too large for tin(II)."}, "notes": ["The parameters are for atoms at rest. Velocities are for the γ ray of 23.87 keV. The splitting has the sign of eQVzz, for the excited level's tabulated quadrupole moment Q of −132 mb (Stone, IAEA, INDC(NDS)-0833, 2021).", "The hyperfine field rests on the calculated magnetic order, leaves out its orbital and dipolar parts, and isn't given as a value. At Sb in Pd₂MnSb it was 15% too large (Phys. Rev. C 13, OSTI 7362589).", "The isomer shift is against CaSnO₃ or SnO₂, from the density at the nucleus by a straight line that is fitted to the measured shifts of 27 sites. How well it ranks similar crystals hasn't been tested.", "Spin–orbit coupling is left out, which can move the gradients at and beside Sn. In our tests it moved some heavy elements' by next to nothing, and Bi's in Bi₂Se₃ by over half.", "The gradients are those of the magnetic state, whose order, uneven filling of the orbitals or slight distortion can give a site a gradient or an asymmetry that the structure's symmetry forbids.", "The remaining notes are on the crystal's structure and ground state.", "r²SCAN can give a metal moments that are too large, or that the real one lacks, and can choose the wrong order.", "r²SCAN's large moments on V made several metals' volumes over 5% too large in our tests."], "structure": {"cell": {"a": 3.249, "c": 8.65}, "sites": [["V", "2g", 0, 0, 0.3108], ["V", "2h", 0.5, 0.5, 0.1662], ["Ga", "1a", 0, 0, 0], ["Sn", "1d", 0.5, 0.5, 0.5]], "relaxed_in": "r²SCAN", "starting_structure": "a calculated one from the Open Quantum Materials Database"}, "values": {"sites": {"Sn": {"isomer_shift_mm_per_s": 1.6, "quadrupole_splitting_mm_per_s": 1.0, "Vzz_1e21_V_per_m2": -12.1, "asymmetry": 0, "Vzz_axis": "along c (towards a neighbouring V)", "contact_hyperfine_field_T": null}}}, "ground_state": {"method": "r²SCAN", "program": "dft", "energy_above_hull_meV_per_atom": 34, "magnetic_order": "antiferromagnetic"}, "notes_on_the_results": {"notes": ["At Sn the calculation gives a contact hyperfine field of zero.", "By Löwdin's projections, Sn's valence shell holds 1.36 s and 3.11 p electrons, of which the p orbital along the axis of Vzz holds 1.14 electrons, and the two across it 0.98 each on average. These counts move charge from anions to cations, so they compare only between sites with like neighbours, and to about 0.03 electron. In our tests an imbalance of under 0.2 electron followed the gradient poorly. In a few test crystals an s electron was worth about +3.6 mm/s of shift, and a p electron −0.4."]}, "run_times": {"this_property": ["r²SCAN single point with electric field gradients, 2 runs (6 atoms, spin-polarised): 42 s (1,960 k-points) and 69 s (4,332 k-points) on 16 vCPUs (AMD EPYC).", "r²SCAN single point (6 atoms, 968 k-points, spin-polarised): 43 s on 4 vCPUs (AMD EPYC).", "Together these used 32 vCPU-minutes."]}}